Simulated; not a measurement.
{"formula": "MgIr3B4", "space_group": "Cmcm", "property": "Mössbauer parameters", "of": {"nucleus": "193Ir"}, "method": {"name": "r²SCAN", "program": "dft", "known_error": "These runs use's own PAW data, which differ from the ground state's."}, "notes": ["Spin–orbit coupling is left out, which can move the gradients at and beside Ir. In our tests it moved some heavy elements' by next to nothing, and Bi's in Bi₂Se₃ by over half.", "The line was fitted to shifts from −2.26 to +0.26 mm/s, so one outside that range may be further off."], "values": {"sites": {"Ir1": {"isomer_shift_mm_per_s": 0.27, "quadrupole_splitting_mm_per_s": 1.59, "Vzz_1e21_V_per_m2": 9.7, "asymmetry": 0.63, "Vzz_axis": "along a"}, "Ir2": {"isomer_shift_mm_per_s": -0.18, "quadrupole_splitting_mm_per_s": -3.12, "Vzz_1e21_V_per_m2": -19.3, "asymmetry": 0.53, "Vzz_axis": "towards a neighbouring B"}}, "mean_isomer_shift_mm_per_s": -0.03}, "structure": {"cell": {"a": 3.122, "b": 11.458, "c": 9.61}, "sites": [["Mg", "4a", 0, 0, 0], ["Ir", "4c", 0, 0.4837, 0.25], ["Ir", "8f", 0, 0.3005, 0.6099], ["B", "4c", 0, 0.1302, 0.25], ["B", "4c", 0, 0.8522, 0.25], ["B", "8f", 0, 0.3416, 0.1057]], "relaxed_in": "r²SCAN", "starting_structure": "a calculated one from the Open Quantum Materials Database"}, "ground_state": {"method": "r²SCAN", "program": "dft", "energy_above_hull_meV_per_atom": 42, "magnetic_order": "none"}, "notes_on_the_results": {"notes": ["The parameters are for atoms at rest. Velocities are for the γ ray of 73 keV. The splitting has the sign of eQVzz, for the ground level's tabulated quadrupole moment Q of +751 mb (Stone, IAEA, INDC(NDS)-0833, 2021). A site's number counts its element's sites in the structure's order.", "By Löwdin's projections in the DFT code, Ir1's d orbitals hold 7.93 electrons, and dxy + dx²−y² − (dxz + dyz)/2 − dz² is −0.09, with z along the axis of Vzz; Ir2's d orbitals hold 7.82 electrons, and dxy + dx²−y² − (dxz + dyz)/2 − dz² is +0.12, with z along the axis of Vzz. These counts move charge from anions to cations, so they compare only between sites with like neighbours, and to about 0.03 electron. A positive imbalance makes Vzz more positive, but uneven p orbitals, which aren't counted, often outweigh it.", "The isomer shift is against Ir metal, from the density at the nucleus by a straight line that is fitted to the measured shifts of 7 sites. So few sites make the known error itself unsure, and five of them are complex ions, which we calculated in salts of our own choice."]}, "run_times": {"this_property": ["r²SCAN single point with electric field gradients (16 atoms, 1,176 k-points): 62 s on 4 vCPUs (Intel Xeon).", "r²SCAN single point with electric field gradients on a coarser k-mesh as a check (16 atoms, 625 k-points): 41 s on 4 vCPUs (Intel Xeon).", "r²SCAN single point (16 atoms, 625 k-points): 14 s on 16 vCPUs (AMD EPYC).", "Together these used 11 vCPU-minutes."]}}